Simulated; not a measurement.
{"formula": "Ir5Sn7", "space_group": "I4mm", "property": "lattice thermal conductivity", "of": {"temperature_K": 300}, "method": {"name": "the phonons' Boltzmann equation with three-phonon, four-phonon and isotope scattering but none by electrons, and wave-like tunnelling between branches, on forces from r²SCAN", "program": "The DFT code, phono3py 4.13 and FourPhonon 1.3, with our own scripts for the force constants", "known_error": "In our test on six metals, against the lattice's part in published calculations that have the electrons' scattering, three came within 15% and three were about 2 to 4 times too high, and four carbides and nitrides that we checked for their high values were 4 to 9 times too high."}, "notes": ["The conductivity is a mean over directions, for the perfect lattice as it is at 0 K, whether or not that survives to this temperature.", "The force constants were fitted to the forces in 118 randomly displaced supercells, without the long-range forces of Born charges, which need a gap.", "In r²SCAN the crystal has no gap, or one of under 0.1 eV. Heat that electrons carry, which is most of a good metal's, is left out, and so is their scattering of phonons. In our test, InAs, InSb and black phosphorus, whose calculated gaps are under 0.1 eV, came within 13% of their measured conductivities. Cu, TiC and θ-TaN came within 15% of the lattice's part in published calculations that have that scattering, but W was 4 times as high. Al was about 2 to 3.5 times as high as published even without it. TiN, HfN, TaC and NbC, which were checked for their high values, were 4 to 9 times as high as published lattice parts.", "The strongest bonds set the cubic forces' share, which says little of a loosely held atom.", "The carriers' medians are weighted by the heat that each mode carries, and that of the free path needn't be the product of the other two. These medians follow whichever modes still carry the heat, so more scattering can raise them.", "Branches are counted from the lowest at each wavevector.", "The phonons' mesh has 686 wavevectors, and a listed mode's share of the heat is that of all its equivalent wavevectors together. The modes nearest Γ also stand for the longer waves that the mesh misses, so their shares, and those of the lowest frequencies, depend on the mesh.", "Tunnelling between branches is in the conductivity, and is left out of the shares of the heat and of the medians.", "The grains' walls are taken to scatter every phonon. The values by axis within one grain have the bulk crystal's tunnelling.", "An element's sites are numbered in the order in which the structure lists them.", "The heat capacity and the diffusivity too are the vibrations' alone.", "The supercells' electrons are smeared by 0.2 eV, which weakens any anomaly that comes from the Fermi surface.", "Wavevectors q are in the reciprocal axes of the conventional cell.", "The values leave out spin–orbit coupling."], "values": {"conductivity_W_per_m_K": 2.5, "conductivity_by_axis_W_per_m_K": {"a": 2.5, "b": 2.5, "c": 2.5}, "isotopically_pure_conductivity_W_per_m_K": 2.5, "conductivity_in_100_nm_grains_W_per_m_K": 1.8, "conductivity_by_axis_within_one_100_nm_grain_W_per_m_K": {"a": 1.8, "b": 1.8, "c": 1.7}, "frequency_below_which_heat_is_carried_in_100_nm_grains_cm-1": {"50%": 50, "90%": 110}, "percent_of_heat_by_the_lowest_three_branches_in_100_nm_grains": 63, "lattice_thermal_diffusivity_mm2_per_s": 1.3, "isochoric_heat_capacity_MJ_per_m3_K": 2.0, "heat_carriers": {"median_free_path_nm": 30, "median_speed_km_per_s": 2.2, "median_lifetime_ps": 13, "percent_of_heat_capacity_that_carries_half_the_heat": 0.67}, "frequency_below_which_heat_is_carried_cm-1": {"50%": 39, "90%": 99}, "percent_of_heat_by_frequency_cm-1": {"0 to 20": 10, "20 to 40": 41, "40 to 60": 20, "60 to 80": 13, "80 to 100": 6, "100 to 120": 5, "over 120": 5}, "percent_of_heat_by_branch": {"1": 17, "2": 32, "3": 25, "4": 7, "5": 2, "6": 1, "7 to 36": 16}, "modes_that_carry_the_most_heat": [{"branch": 3, "at": "q = (1/7, 0, 0)", "equivalent_wavevectors": 4, "frequency_cm-1": 25, "speed_km_per_s": 4.4, "lifetime_ps": 40, "percent_of_heat": 5.5}, {"branch": 2, "at": "q = (1/7, 0, 0)", "equivalent_wavevectors": 4, "frequency_cm-1": 15, "speed_km_per_s": 2.7, "lifetime_ps": 100, "percent_of_heat": 5.2}, {"branch": 3, "at": "q = (0, 0, 1/7)", "equivalent_wavevectors": 2, "frequency_cm-1": 32, "speed_km_per_s": 4.3, "lifetime_ps": 49, "percent_of_heat": 4.5}, {"branch": 3, "at": "q = (1/7, 0, 1/7)", "equivalent_wavevectors": 8, "frequency_cm-1": 38, "speed_km_per_s": 3.9, "lifetime_ps": 19, "percent_of_heat": 4.4}, {"branch": 3, "at": "q = (1/7, 1/7, 0)", "equivalent_wavevectors": 4, "frequency_cm-1": 37, "speed_km_per_s": 4.5, "lifetime_ps": 27, "percent_of_heat": 3.5}, {"branch": 2, "at": "q = (1/7, 0, 1/7)", "equivalent_wavevectors": 8, "frequency_cm-1": 22, "speed_km_per_s": 2.4, "lifetime_ps": 37, "percent_of_heat": 3.3}, {"branch": 2, "at": "q = (1/7, 1/7, 1/7)", "equivalent_wavevectors": 8, "frequency_cm-1": 27, "speed_km_per_s": 2.5, "lifetime_ps": 38, "percent_of_heat": 3.0}, {"branch": 3, "at": "q = (1/7, 1/7, 1/7)", "equivalent_wavevectors": 8, "frequency_cm-1": 45, "speed_km_per_s": 3.9, "lifetime_ps": 12, "percent_of_heat": 2.4}], "heat_capacity_weighted_anharmonic_linewidth_percent_of_frequency": 2.2, "cubic_forces_at_classical_thermal_displacements_percent_of_harmonic": 17, "four_phonon_percent_of_heat_carrying_phonons_scattering": 5, "tunnelling_percent_of_conductivity": 9}, "structure": {"cell": {"a": 8.577, "c": 6.503}, "sites": [["Ir", "2a", 0, 0, 0], ["Ir", "8d", 0.2448, 0, 0.3243], ["Sn", "2a", 0, 0, 0.5998], ["Sn", "4b", 0, 0.5, 0.085], ["Sn", "8c", 0.2149, 0.2149, 0.9937]], "relaxed_in": "r²SCAN", "starting_structure": "a calculated one from the Materials Project"}, "ground_state": {"method": "r²SCAN", "program": "dft", "energy_above_hull_meV_per_atom": 3, "magnetic_order": "none"}, "notes_on_the_results": {"notes": ["The conductivity would be 5% higher without four-phonon scattering, and unchanged in the relaxation-time approximation.", "Our own correction for the longest sound waves, which phono3py's mesh samples poorly, gives 14% of the conductivity.", "Tunnelling isn't calculated again for the mean values without four-phonon scattering, with one isotope of each element and in grains, but is held at 0.22 W/(m K).", "By the fitted force constants, the lowest optical mode at Γ is 51 cm⁻¹, moving the atoms mostly perpendicular to c, with 92% of its kinetic energy on Ir (92% on Ir2); and the lowest mode of the waves that double the cell, at q = (1/2, 1/2, 0), is 48 cm⁻¹, moving the atoms mostly perpendicular to c, with 66% of its kinetic energy on Ir (50% on Ir2 and 17% on Ir1) and 34% on Sn (22% on Sn3 and 11% on Sn1).", "A separate calculation of its harmonic spectrum, by frozen waves, found no imaginary mode at its own wavevectors."]}, "run_times": {"this_property": ["Drawing of randomly displaced supercells: 2 s on 4 vCPUs (AMD EPYC).", "r²SCAN single point, 122 runs: from 17 s (48 atoms, 16 k-points) to 2.1 min (60 atoms, 24 k-points) on 16 vCPUs (AMD EPYC), summing to 96 min.", "phono3py and FourPhonon, phonon Boltzmann transport with three-phonon scattering and randomly sampled four-phonon processes, after a fit of force constants to given forces (12 atoms, 686 three-phonon q-points): 3.2 min on 16 vCPUs (AMD EPYC).", "Together these used 26 vCPU-hours."]}}